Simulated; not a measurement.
{"formula": "PrNi", "space_group": "Cmcm", "property": "relaxed structure and ground state", "method": {"name": "LAK", "program": "VASP 6.6.1", "in_general": "The crystal is relaxed with density functional theory in VASP, a plane-wave PAW code, using LAK, a meta-GGA functional, with spin. DFT starts from a learned potential's guess (PET-MAD or PET-OMat) where that lies near the starting structure, and from the starting structure too where the guess goes far. A few collinear magnetic orders are tried wherever a moment survives, and the relaxation keeps the starting symmetry unless such an order lowers it. All this is at 0 K, for perfectly ordered crystals, without zero-point energy, spin–orbit coupling, a Hubbard U or long-range dispersion forces. VASP gives the energies, forces and stresses, and our own optimiser moves the atoms and the cell, with the stress corrected for the finite cutoff.", "caveats": ["Holding 4f in the core can leave false steps in formation energy against La and Lu, which keep it in the valence. We haven't measured them in LAK. A frozen 4f shell overstates the lanthanides' contraction. In our r²SCAN tests against measured cells, insulators' volumes were typically 2% too large with Pr or Nd and 1 to 2% too small with Dy to Tm, against 0.5% too large with Y, La or Lu.", "Our PAW files hold the 4f electrons of Pr in the core, as those of a trivalent ion, so its 4f moments and levels are left out unless a method treats that shell by name."]}, "notes": ["Pr is calculated as trivalent, with its 4f electrons held in the core, so their moment and levels are left out.", "Holding 4f in the core can leave false steps in formation energy against La and Lu, which keep it in the valence. We haven't measured them in LAK. A frozen 4f shell overstates the lanthanides' contraction. In our r²SCAN tests against measured cells, insulators' volumes were typically 2% too large with Pr or Nd and 1 to 2% too small with Dy to Tm, against 0.5% too large with Y, La or Lu."], "values": {"volume_Å3_per_atom": 23.75, "density_g_per_cm3": 6.98, "formation_energy_eV_per_atom": -0.142, "band_gap_eV": 0.0, "magnetic_order_without_4f_moments": "none"}, "structure": {"cell": {"a": 3.942, "b": 11.059, "c": 4.359}, "sites": [["Pr", "4c", 0, 0.1371, 0.25], ["Ni", "4c", 0, 0.4344, 0.25]], "relaxed_in": "LAK", "starting_structure": "a measured one from the Crystallography Open Database", "before_relaxation": {"space_group": "Cmcm", "cell": {"a": 3.831, "b": 10.543, "c": 4.369}, "sites": [["Pr", "4c", 0, 0.1382, 0.25], ["Ni", "4c", 0, 0.4276, 0.25]]}}, "measured": ["Measured at an unlisted temperature: a = 3.831 Å, b = 10.543 Å and c = 4.369 Å (Physical Review B 68, 134452, 2003; COD 1534001). The relaxed volume is 7.7% larger. In the measured cell, the relaxed fractional coordinates put every atom within 0.08 Å of its measured place."], "notes_on_the_results": {"notes": ["Relaxed PrNi: space group Cmcm, 4 atoms in the primitive cell, 23.75 Å³ per atom, 6.98 g/cm³", "Neighbours: Pr has 7 Ni (2 at 2.98, 4 at 3.04 and 1 at 3.29 Å) and 8 Pr (2 at 3.73, 4 at 3.86 and 2 at 3.94 Å). Ni has 2 Ni at 2.62 Å (113° apart) and 7 Pr (2 at 2.98, 4 at 3.04 and 1 at 3.29 Å).", "Formation energy: −0.142 eV per atom, from double hcp Pr (space group P6_3/mmc, with weak antiferromagnetic 5d moments in LAK) and ferromagnetic fcc Ni (space group Fm-3m).", "Magnetism: no moments. No lower state came from starting with parallel or opposed spins. Pr's 4f moment is left out, since its 4f electrons are held in the core.", "Band gap (LAK): none, so it is a metal. The density of states at the Fermi level, averaged over about 0.1 eV, is 0.82 per eV per atom."]}, "run_times": {"this_calculation": ["VASP, LAK single point, 8 runs (light settings): from 2.4 min (4 atoms, 240 k-points) to 69 min (8 atoms, 120 k-points, spin-polarised) on 4 vCPUs (AMD EPYC), summing to 2.1 h.", "The learned potential PET-OMat, finite-difference Hessian to precondition DFT's relaxation, 2 runs (4 atoms): 10 to 13 s each on 4 vCPUs (AMD EPYC).", "VASP, LAK relaxation, 2 runs (4 atoms): 8.8 min (216 k-points, 10 steps) and 16 min (1,200 k-points, 7 steps) on 16 vCPUs.", "VASP, LAK single point with band energies (4 atoms, 480 k-points, bands at 238 k-points): 3.9 min on 16 vCPUs (Intel Xeon).", "Together these used 16 vCPU-hours."]}}